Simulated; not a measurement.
{"formula": "Li5VO(PO4)2", "space_group": "Ibam", "property": "relaxed structure and formation energy", "method": {"name": "r²SCAN+U (U = 1 eV on V)", "program": "dft", "known_error": "On oxides and halides with a U in our tests, it missed measured formation enthalpies by 0.03 eV per atom and volumes by 1% on average. Its competing phases and elements may have used any of our builds. Put on one zero, their energies agreed within 0.13 meV per atom in nine of ten, but about one magnetic run in fifty ended in another state."}, "notes": ["A learned potential took the relaxation's first steps, and DFT finished it. No distortion of lower symmetry was looked for, except any that an order of spins or orbitals brings, so the crystal may be unstable against one.", "The hull is built from a list of measured and predicted phases of these elements, in the same method. Most of those were relaxed by a learned potential and then loosely by DFT, which in a few left the potential's cell as it was.", "The energies of the metals with a U, and of O₂, F₂ and Cl₂, each have a shift that is fitted to measured formation enthalpies.", "A label such as Li1 counts that element's sites, in the structure's order.", "The formation energy is relative to bcc Li, V's fitted energy, black P (measured enthalpies usually start from red P or else from white P, which lies higher) and O₂'s fitted energy.", "Our list of phases has no other structure of this formula, so none was compared.", "In our tests on oxides, the gap in r²SCAN with a U missed measured ones by 0.5 eV on average, and was about as often too wide as too narrow.", "r²SCAN+U can choose the wrong magnetic order, or give one to a crystal that really has none.", "With a U, an order of the d orbitals can distort a crystal far more than it really does."], "caution": "Some of these results are doubtful; see the notes after them.", "values": {"formation_energy_eV_per_atom": -2.588, "energy_above_hull_meV_per_atom": 50, "band_gap_eV": 1.42, "gap_is_direct": true, "least_direct_gap_eV": 1.42, "density_g_per_cm3": 2.92, "volume_Å3_per_atom": 9.77, "magnetic_order": "ferromagnetic", "kind_of_order_is_decided_in_this_method": false, "net_moment_μB_per_formula_unit": 2.0, "dimensions_of_bonding": 3, "is_polar": false, "nearest_neighbours_Å": {"P–O": 1.53, "Li–O": 1.92, "V–O": 1.97}, "neighbours": {"Li1": "4 O at 1.96 Å [LiO₄, with angles of 97, 98 and 138°]", "Li2": "5 O (2 at 1.92, 1 at 2.06 and 2 at 2.31 Å) [2 more O at 2.74 Å]", "Li3": "5 O (2 at 1.93, 1 at 2.06 and 2 at 2.31 Å) [2 more O at 2.76 Å]", "V": "6 O (2 at 1.97, 2 at 2.01 and 2 at 2.05 Å) [VO₆ octahedron]", "P": "4 O (2 at 1.53, 1 at 1.55 and 1 at 1.56 Å)", "O1": "2 V at 1.97 Å and 4 Li at 2.06 Å", "O2 and O3": "1 P at 1.55 to 1.56 Å, 1 V at 2.01 to 2.05 Å (P–O–V 132 to 134°) and 2 Li at 2.31 Å", "O4": "1 P at 1.53 Å and 3 Li (1 at 1.92, 1 at 1.93 and 1 at 1.96 Å)"}, "shortest_distances_of_other_pairs_Å": {"Li–Li": 2.52, "Li–V": 2.85, "V–V": 3.94}, "lowest_mixture_of_other_formulas": [{"formula": "Li3PO4", "space_group": "Pmn2_1", "share_of_atoms": 0.784, "formation_energy_eV_per_atom": -2.662, "structure_is_from": "the Materials Project"}, {"formula": "V4O3(PO4)2", "space_group": "P-1", "share_of_atoms": 0.167, "formation_energy_eV_per_atom": -2.559, "structure_is_from": "our own calculations"}, {"formula": "V2O3", "space_group": "C2/c", "share_of_atoms": 0.049, "formation_energy_eV_per_atom": -2.517, "structure_is_from": "the Materials Project"}], "energy_above_that_mixture_meV_per_atom": 50}, "structure": {"cell": {"a": 9.172, "b": 9.192, "c": 7.879}, "sites": [["Li", "4a", 0, 0, 0.25], ["Li", "8f", 0.2752, 0, 0.25], ["Li", "8g", 0, 0.2758, 0.25], ["V", "4d", 0.5, 0, 0], ["P", "8j", 0.2086, 0.2083, 0], ["O", "4b", 0.5, 0, 0.25], ["O", "8j", 0.1237, 0.6807, 0], ["O", "8j", 0.1855, 0.375, 0], ["O", "16k", 0.141, 0.1411, 0.1599]], "relaxed_in": "r²SCAN+U (U = 1 eV on V)", "before_relaxation": {"source": "a calculated one from the Materials Project", "space_group": "I4/mcm", "cell": {"a": 9.354, "c": 7.95}, "sites": [["Li", "4b", 0, 0.5, 0.25], ["Li", "16j", 0.2247, 0, 0.25], ["V", "4c", 0, 0, 0], ["P", "8h", 0.207, 0.707, 0], ["O", "4a", 0, 0, 0.25], ["O", "16k", 0.1275, 0.1813, 0], ["O", "16l", 0.1402, 0.6402, 0.1597]]}}, "notes_on_the_results": {"notes": ["Another state ties with parallel spins, which are shown by convention.", "The crystal's structure is within 0.1 Å of space group I4/mcm.", "The crystal's relaxation began in space group I4/mcm with 34 atoms in the primitive cell, and didn't keep that symmetry.", "Through its 4 O, Li1 shares edges with 4 Li, and corners with 4 P. Through their 5 O, Li2 and Li3 each share edges with 1 Li and 2 V, and corners with 7 Li (Li–O–Li 90 to 180°) and 4 P. Through its 6 O, V shares edges with 8 Li, and corners with 2 V (V–O–V 180°) and 4 P. Through its 4 O, P shares corners with 10 Li and 2 V.", "The relaxed crystal is itself among the listed phases, one from the Materials Project, and the Materials Project or the COD lists a sample in its space group.", "The magnetic order is undecided, since the lowest states are too close to rank with confidence.", "Occupations of the d shells' natural orbitals, out of 1 for each spin, with U = 1 eV on V: V, majority 0.99, 0.96, 0.26, 0.22, 0.20 and minority 0.22, 0.19, 0.11, 0.09, 0.06.", "The electrons with a U may settle in several states, and this is the lowest that a search found in this cell. The orbitals with a U have less symmetry than the starting structure, and the atoms were free to follow.", "The band gap is direct, at a point near k = (0, 0, 0.46). Both edges of the gap belong to the majority spin. Here k is in the reciprocal axes of the conventional cell."]}, "run_times": {"relaxation_and_ground_state": ["The learned potential PET-OMat, first guess at the structure, which DFT may not use (34 atoms): 9 s on 4 vCPUs (AMD EPYC).", "r²SCAN+U single point (34 atoms, 3×3×3 k-mesh, spin-polarised): 24 s on 4 vCPUs (AMD EPYC).", "r²SCAN+U search for the lowest filling of the orbitals, 3 runs (34 atoms, 2×2×2 k-mesh, spin-polarised, light settings): 18 s to 2.9 min each on 4 vCPUs (AMD EPYC), summing to 4.2 min.", "r²SCAN+U single point, 8 runs (34 atoms): from 12 s (3×3×3 k-mesh, light settings) to 20 s (3×3×3 k-mesh, spin-polarised) on 4 vCPUs (AMD EPYC), summing to 2.2 min.", "r²SCAN+U single point, 8 runs (spin-polarised, light settings): from 9 s (34 atoms, 3×3×3 k-mesh) to 49 s (136 atoms, 12 k-points) on 16 vCPUs (AMD EPYC), summing to 3.0 min.", "r²SCAN+U relaxation, 5 runs (spin-polarised): from 9 s (34 atoms, 3×3×3 k-mesh, 2 steps) to 34 s (68 atoms, 54 k-points, 2 steps) on 16 vCPUs (AMD EPYC), summing to 98 s.", "r²SCAN+U single point with band energies, 3 runs (34 atoms, 108 k-points, spin-polarised): from 18 s (bands at 23 k-points) to 33 s (bands at 56 k-points) on 16 vCPUs (AMD EPYC), summing to 69 s.", "Together these used 2.0 vCPU-hours."]}}